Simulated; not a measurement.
{"formula": "La2ZnPtO6", "space_group": "P2_1/c", "property": "point defect", "of": {"defect": "F on O's site", "site": ["O", "4e", 0.3462, 0.2106, 0.0475]}, "method": {"name": "r²SCAN supercell at one k-point, searched from several starting structures in PBEsol, corrected for its size, and set against HSE06's band edges", "program": "VASP 6.6.1, with our DFT code for the band edges and the permittivity, and pydefect 0.10.1 for the correction", "known_error": "Twenty donors' levels were 0.15 eV from measured ones on average, but the seven deeper than 0.1 eV were 0.4 off and the worst 1.4; formation energies were 0.5 eV off for Schottky and Frenkel pairs, nearly all in halides, and a like calculation of neutral oxygen vacancies was 0.8 eV off."}, "notes": ["The band edges are HSE06's, by our DFT code, 3.3 eV apart. Aligned by the mean electrostatic potential, HSE06's valence-band top lies 0.87 eV below r²SCAN's, and its conduction-band bottom 0.42 eV above r²SCAN's, whose gap is 2.06 eV with the supercell's settings. These values leave out spin–orbit coupling, which narrows the ground state's gap by 0.10 eV. Unless it is said below, a deep level stays put while those edges move, so its depth changes by that edge's shift.", "Only the nearest neighbours are listed, so longer bonds may be left out.", "The remaining notes are on the crystal's structure and ground state.", "The gap of an oxide of Zn, Cd, In or tetravalent Sn in r²SCAN is often half the real one."], "caution": "Some of these results are doubtful; see the notes after them.", "values": {"stable_charges": null, "transition_levels": null, "formation_energy_with_fermi_level_at_valence_band_top_eV": null, "formation_energy_with_fermi_level_in_mid_gap_eV": null}, "structure": {"cell": {"a": 5.591, "b": 5.7, "c": 9.703, "beta": 125.19}, "sites": [["La", "4e", 0.2607, 0.0494, 0.7495], ["Zn", "2a", 0, 0, 0], ["Pt", "2d", 0.5, 0, 0.5], ["O", "4e", 0.1648, 0.0213, 0.2525], ["O", "4e", 0.2553, 0.7037, 0.0464], ["O", "4e", 0.3462, 0.2106, 0.0475]], "relaxed_in": "r²SCAN", "starting_structure": "a calculated one from the Open Quantum Materials Database"}, "ground_state": {"method": "r²SCAN", "program": "our DFT code", "energy_above_hull_meV_per_atom": 0, "magnetic_order": "none"}, "notes_on_the_results": {"notes": ["Charges from +1 to −1 were calculated, in a supercell of 80 atoms whose images lie 11.2 Å apart. There, at one mean-value k-point, away from Γ, VASP relaxed 13 defect structures with PBEsol, and then, with r²SCAN, the best at each charge that the defect held. A relaxation stops, often at its first step in the second functional, once it is predicted to gain under 4 meV more in the first or 8 meV in the second, and that gain is counted. One that runs out of steps may have up to 50 meV left. The size correction (after Kumagai and Oba) uses a static permittivity of 20 to 21 by axis. Of three sites it is on the one that is lowest at a charge of +1, by 0.06 and 0.06 eV in PBEsol. Its other charges were started only there, and on another site its levels may differ.", "The defect's levels aren't settled, since at a charge of −1 a run didn't finish or didn't settle.", "The study goes on without counting those runs of the defect, so none of the numbers below is settled. As the Fermi level rises through the gap, the defect's charge goes from +1 to 0, then −1. (+1/0) lies 2.11 eV above the valence-band top and 1.24 eV below the conduction-band bottom. (0/−1) lies 2.50 eV above the valence-band top and 0.84 eV below the conduction-band bottom. A missing state could only deepen the donor level.", "At a charge of +1, it has 1 Pt at 2.09 Å, 1 Zn at 2.25 Å and 3 La at 2.55 to 2.87 Å, where O had 1 Pt at 2.03 Å, 1 Zn at 2.09 Å and 3 La at 2.43 to 2.80 Å. At a charge of 0, with one unpaired electron and 62% of the atoms' spin on one Pt, it has 1 Zn at 2.04 Å, 1 Pt at 2.38 Å and 3 La at 2.45 to 2.87 Å, where O had 1 Pt at 2.03 Å, 1 Zn at 2.09 Å and 3 La at 2.43 to 2.80 Å, and lies 0.3 Å off the site. At a charge of −1, it has 1 Zn at 1.94 Å, 3 La at 2.35 to 2.90 Å and 1 Pt at 2.55 Å, where O had 1 Pt at 2.03 Å, 1 Zn at 2.09 Å and 3 La at 2.43 to 2.80 Å, and lies 0.5 Å off the site.", "Formation energy, not settled: 1.52 eV with the Fermi level in mid-gap (−0.15 eV at the valence-band top and 1.12 eV at the conduction-band bottom), under the conditions of growth that favour the defect most, with chemical potentials, counted from the elements at 0 K, of −3.53 eV for F and −1.10 eV for O, in equilibrium with solid ZnO from the Materials Project, solid LaOF from the Materials Project and solid LaPt₂O₄ (structure by analogy). Where the energy is below zero, the defect would form until it had moved the Fermi level.", "At a charge of 0 the defect can capture a hole from the valence-band top, which frees 2.11 eV. Its luminescence isn't settled, since its levels aren't, so these numbers are only for information. The atoms then move, by 2.9 amu^½ Å in mass-weighted distance, and give 1.08 eV to phonons, so the emission peaks at 1.03 eV. Of that relaxation, 0.18 eV is the correction for the cell's size, mostly for the ions' polarisation beyond it. The motion and its forces are only those within the cell. By the forces that set off that motion, the phonons' mean energy is 43 meV, and so the Huang–Rhys factor is 25. That makes the band 0.51 eV wide at half its height in the cold, and 0.62 eV at 300 K. The two states' parabolas cross 0.24 eV up, which is the classical barrier to capture without light. Any error in HSE06's gap passes into these energies.", "At a charge of −1 at least one starting structure didn't settle, or rearranged the whole cell, and is left out."]}, "run_times": {"this_property": ["Our DFT code, r²SCAN single point (20 atoms, 36 k-points): 14 s on 4 vCPUs (AMD EPYC).", "Our DFT code, HSE06 single point (20 atoms, 32 k-points): 90 s on 16 vCPUs (AMD EPYC).", "Our DFT code, r²SCAN single point with band energies (20 atoms, 72 k-points, bands at 4 k-points): 20 s on 4 vCPUs (AMD EPYC).", "Our DFT code, r²SCAN DFPT Γ-point phonons, permittivity and Born charges with their ground state (20 atoms, 75 k-points, further k-points of its own for the field's response): 84 s on 16 vCPUs (AMD EPYC).", "pydefect, finite-size charge corrections, 13 runs: 2 to 4 s each on 4 vCPUs, summing to 35 s.", "Its runs, timed or not, include those on the perfect crystal, and any on an element, but not those behind its hull of competing phases."]}}